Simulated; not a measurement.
{"formula": "Li2PaF7", "space_group": "C2/c", "property": "spin–orbit splittings at the band edges", "method": {"name": "r²SCAN with spin–orbit coupling", "program": "dft", "known_error": "In our tests on 11 semiconductors with no atom heavier than tellurium, r²SCAN's split-off energies were typically 5% under the measured ones (in Carrier and Wei, arXiv:cond-mat/0403409), while its gaps are usually too narrow, and its spin splittings have had only one test against measurement (Sakano et al., arXiv:1205.3005)."}, "notes": ["The bands, and so the gap, were made self-consistent with spin–orbit coupling, with no atom moved.", "The crystal has an inversion, which with time reversal keeps every level twofold, so no band's spins are split.", "Coordinates of k are in the reciprocal axes of the conventional cell.", "The remaining notes are on the crystal's structure and ground state.", "Few compounds of Pa have been made, so a missing competing phase is likelier than usual.", "Where empty 5f levels set the gap, that in r²SCAN can be far narrower than a hybrid functional's, and we haven't tested it against measurement.", "With spin–orbit coupling a gap in r²SCAN is usually too narrow, so it needn't be nearer the real one than the gap without."], "values": {"r²SCAN_gap_without_the_coupling_eV": 4.7, "r²SCAN_gap_with_the_coupling_eV": 4.39, "valence_top_at": "near k = (0.02, 0.48, 0)", "conduction_bottom_at": "near k = (0.08, 0.58, −0.08)", "valence_spin_splitting_meV": 0, "valence_spin_splitting_coefficient_α_eV_Å": 0, "conduction_spin_splitting_meV": 0, "conduction_spin_splitting_coefficient_α_eV_Å": 0}, "structure": {"cell": {"a": 11.803, "b": 5.819, "c": 7.994, "beta": 120.7}, "sites": [["Li", "8f", 0.1893, 0.1268, 0.297], ["Pa", "4e", 0, 0.6373, 0.25], ["F", "4e", 0, 0.0048, 0.25], ["F", "8f", 0.0614, 0.3041, 0.0527], ["F", "8f", 0.1575, 0.3945, 0.4177], ["F", "8f", 0.1799, 0.2318, 0.7625]], "relaxed_in": "r²SCAN", "starting_structure": "a guess, made by putting other elements into another crystal's structure, and relaxing or resizing it with learned potentials"}, "ground_state": {"method": "r²SCAN", "program": "dft", "energy_above_hull_meV_per_atom": 10, "magnetic_order": "none"}, "notes_on_the_results": {"notes": ["Without the coupling, neither edge is a threefold level that lies clear of the other bands, so no split-off energy is given."]}, "run_times": {"this_property": ["r²SCAN+SOC single point with band energies (20 atoms, 45 k-points, with a search for the band edges over many further k-points): 25 s on 16 vCPUs (Intel Xeon)."]}}